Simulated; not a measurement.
{"material": "amorphous W₇₂Ti₂₈", "family": "amorphous metals", "design": {"base": "W", "second": "Ti", "second_percent": 28, "third": null, "third_percent": 0, "fourth": null, "fourth_percent": 0}, "nominal_atomic_percent": {"Ti": 28.0, "W": 72.0}, "method": "One cell of this glass, which learned potentials quenched from the melt and DFT then relaxed. One cell's values scatter about the glass's. So fast a quench leaves more disorder than a real glass has, and the composition may really crystallise or unmix. VASP then calculated the cells in r²SCAN at one k-point, without spin. A cell counts as relaxed if no force is over 0.15 eV/Å. For the moduli, our DFT code relaxed the atoms of this cell further, to a tolerance of 0.01 eV/Å, in r²SCAN at one k-point, at VASP's volume and with spin treated as in VASP. No atom moved by more than 0.02 Å. Our DFT code then relaxed the atoms again under each of six strains, at ±1%. A cell gives no moduli if an atom then moves by over 0.15 Å. One k-point is coarse for a metal, so a finer mesh could move the moduli either way. The moduli are Voigt's averages, an upper bound. Neighbours are counted within the mean of their solid-angle shells, and their means are over the atoms. The mean bond length averages each kind of bond's median. The formation energy is from the elements' crystals and molecules, whose runs had their own cutoff and k-meshes, with no correction.", "check_against_measurements": {"summary": "Against measurements on amorphous metals, this method's mean error, and its root-mean-square error in a change, were: density 3% high and 9% (31 cases); Young's modulus 9% low and 17% (58 cases, and 2 with no value). Over amorphous materials of all sorts, they were 1% high and 2% for 50 bond lengths, and 1% high and 13% for 53 coordination numbers. No formation energy or thermal conductivity was compared. Magnetisations were compared almost only for alloys rich in Fe, Co and Ni. The spins start parallel, so a dilute alloy can keep a moment here and really be no ferromagnet, as Co₄₅Y₅₅ did, with 0.12 T. Moduli for which DFT relaxed the atoms under strain, as here, weren't compared with measurements. In those that were, a learned potential proposed how the atoms shift, which relaxes them less fully, and so gives stiffer values. So this record's method is probably further below measured moduli, on average, than that comparison shows.", "properties": {"density": {"bar": "missed, with an error in a change of 9%, against a bar of 5.5% and 80% for predicting no change", "least_change_taken_as_resolved": "10%"}, "Young's modulus": {"bar": "unchecked", "least_change_taken_as_resolved": "22%"}}}, "atoms_in_the_cell": {"Ti": 28, "W": 72}, "density_g_per_cm3": 14.725, "youngs_modulus_gpa": 163.195, "mean_coordination": 12.9, "mean_bond_length_angstrom": 2.903, "formation_energy_ev_per_atom": 0.241, "bulk_modulus_gpa": 225.041, "shear_modulus_gpa": 59.166, "failures": [], "structure_from_the_learned_potential": {"cubic_cell_side_angstrom": 11.807, "positions_angstrom": {"Ti": [[4.553, 6.958, 1.582], [11.491, 6.874, 6.885], [2.851, 5.644, 6.468], [8.564, 2.094, 5.908], [3.553, 3.804, 4.393], [9.696, 6.62, 11.394], [5.049, 6.414, 4.825], [6.849, 7.828, 11.769], [11.081, 9.648, 6.073], [7.894, 3.776, 7.952], [10.886, 1.914, 11.292], [6.132, 0.774, 11.146], [1.587, 7.973, 5.013], [6.572, 4.291, 5.491], [1.732, 4.086, 10.636], [3.569, 11.22, 11.708], [8.215, 3.617, 3.234], [0.57, 2.086, 8.704], [9.233, 10.506, 8.528], [9.117, 3.988, 0.531], [10.19, 5.15, 2.763], [4.069, 8.71, 3.917], [3.516, 2.039, 2.205], [0.888, 11.365, 1.395], [8.241, 0.572, 3.575], [6.368, 9.814, 7.734], [10.732, 2.112, 2.177], [11.733, 9.408, 3.125]], "W": [[1.513, 10.747, 5.045], [7.554, 10.501, 1.335], [1.598, 3.035, 6.111], [11.402, 0.808, 6.416], [7.497, 5.818, 1.408], [9.825, 1.386, 8.517], [8.991, 8.222, 6.594], [5.568, 7.46, 9.267], [0.329, 6.803, 2.256], [2.057, 0.594, 10.122], [10.786, 11.766, 4.057], [1.084, 3.737, 2.965], [6.206, 0.384, 6.028], [6.515, 8.832, 5.388], [10.832, 8.6, 9.12], [4.066, 8.364, 11.173], [3.184, 3.393, 8.68], [2.107, 6.627, 0.186], [10.8, 2.888, 4.594], [10.474, 4.068, 9.856], [5.174, 5.131, 7.92], [10.52, 7.372, 4.403], [0.95, 4.915, 8.112], [0.484, 5.282, 4.969], [2.372, 8.868, 1.624], [2.966, 6.587, 9.279], [1.41, 2.042, 0.72], [6.362, 10.072, 10.328], [2.564, 0.725, 7.205], [8.699, 0.054, 10.804], [8.189, 2.564, 10.423], [11.788, 4.535, 0.582], [11.589, 8.721, 0.366], [5.579, 0.59, 1.872], [0.31, 6.589, 10.061], [3.089, 4.442, 1.319], [8.872, 9.569, 3.893], [5.493, 4.78, 2.816], [1.624, 8.401, 7.772], [3.865, 1.035, 4.823], [5.726, 3.025, 9.566], [1.358, 1.333, 3.976], [4.813, 2.641, 6.812], [7.078, 6.604, 7.089], [3.95, 10.415, 6.126], [9.354, 8.045, 1.879], [5.088, 9.688, 1.374], [7.229, 0.829, 8.431], [3.202, 11.035, 2.966], [3.632, 9.811, 8.898], [6.633, 8.158, 2.791], [9.132, 9.391, 11.225], [8.105, 8.032, 9.261], [2.677, 6.236, 3.297], [4.332, 7.905, 6.92], [10.047, 11.075, 1.498], [7.458, 5.321, 10.159], [6.047, 2.278, 3.803], [11.304, 11.1, 10.615], [10.72, 3.588, 7.113], [1.619, 9.314, 10.525], [5.982, 10.789, 3.82], [6.195, 3.394, 0.659], [9.621, 6.006, 8.461], [3.864, 2.334, 11.296], [4.725, 5.289, 11.026], [0.65, 10.921, 8.182], [9.305, 5.154, 5.694], [7.899, 6.526, 4.203], [8.163, 1.543, 1.161], [4.595, 0.521, 8.96], [8.584, 11.1, 6.026]]}}, "structure_relaxed_by_dft": {"cubic_cell_side_angstrom": 11.802, "positions_angstrom": {"Ti": [[4.602, 6.897, 1.603], [11.53, 6.882, 6.891], [2.844, 5.658, 6.428], [8.593, 2.093, 5.895], [3.548, 3.756, 4.438], [9.726, 6.607, 11.415], [5.048, 6.369, 4.816], [6.874, 7.76, 11.786], [11.072, 9.677, 6.073], [7.891, 3.796, 7.919], [10.873, 1.871, 11.338], [6.095, 0.749, 11.125], [1.59, 8.033, 5.023], [6.512, 4.24, 5.534], [1.715, 4.087, 10.629], [3.543, 11.216, 11.742], [8.204, 3.588, 3.213], [0.587, 2.113, 8.772], [9.248, 10.521, 8.483], [9.137, 3.975, 0.518], [10.206, 5.15, 2.739], [4.061, 8.64, 3.924], [3.513, 1.985, 2.2], [0.923, 11.391, 1.341], [8.228, 0.598, 3.589], [6.355, 9.846, 7.732], [10.708, 2.159, 2.154], [11.793, 9.496, 3.146]], "W": [[1.546, 10.75, 5.196], [7.57, 10.471, 1.388], [1.523, 3.005, 6.096], [11.418, 0.848, 6.429], [7.538, 5.76, 1.447], [9.843, 1.421, 8.537], [9.014, 8.189, 6.596], [5.567, 7.471, 9.258], [0.324, 6.875, 2.295], [2.037, 0.566, 10.126], [10.758, 0.031, 4.049], [1.088, 3.745, 2.966], [6.245, 0.423, 5.994], [6.55, 8.818, 5.398], [10.82, 8.562, 9.109], [4.054, 8.32, 11.186], [3.17, 3.478, 8.626], [2.086, 6.599, 0.179], [10.788, 2.895, 4.567], [10.474, 4.076, 9.84], [5.138, 5.141, 7.882], [10.521, 7.408, 4.41], [0.909, 4.876, 8.074], [0.493, 5.323, 4.936], [2.4, 8.82, 1.619], [2.937, 6.613, 9.26], [1.42, 2.085, 0.701], [6.28, 10.023, 10.366], [2.563, 0.772, 7.268], [8.666, 0.026, 10.761], [8.18, 2.564, 10.394], [11.789, 4.526, 0.594], [11.59, 8.756, 0.391], [5.636, 0.609, 1.843], [0.332, 6.598, 10.015], [3.119, 4.431, 1.302], [8.907, 9.582, 3.903], [5.488, 4.715, 2.835], [1.676, 8.472, 7.779], [3.836, 0.984, 4.823], [5.696, 3.031, 9.53], [1.325, 1.277, 3.942], [4.786, 2.527, 6.817], [7.074, 6.615, 7.081], [3.974, 10.443, 6.104], [9.365, 8.052, 1.9], [5.077, 9.683, 1.383], [7.215, 0.867, 8.413], [3.163, 10.924, 3.012], [3.671, 9.818, 8.933], [6.644, 8.183, 2.791], [9.111, 9.371, 11.229], [8.089, 8.032, 9.243], [2.677, 6.21, 3.309], [4.326, 7.922, 6.911], [10.044, 11.08, 1.485], [7.433, 5.3, 10.143], [6.028, 2.257, 3.788], [11.269, 11.06, 10.577], [10.679, 3.563, 7.106], [1.617, 9.33, 10.524], [5.946, 10.774, 3.819], [6.21, 3.447, 0.586], [9.6, 6.0, 8.453], [3.884, 2.337, 11.283], [4.668, 5.3, 10.982], [0.631, 10.917, 8.159], [9.316, 5.169, 5.687], [7.896, 6.534, 4.203], [8.19, 1.5, 1.116], [4.574, 0.543, 8.963], [8.562, 11.097, 6.005]]}}, "run_times": ["tight r²SCAN relaxation in our DFT code, 5 runs (100 atoms): 28 to 54 s each on 16 vCPUs (AMD EPYC).", "r²SCAN relaxations in our DFT code at a strain of each sign, 26 runs (100 atoms): 52 to 367 s each on 16 vCPUs (AMD EPYC, Intel Xeon)."]}